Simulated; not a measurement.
{"formula": "LuCmV2O8", "space_group": "I-4m2", "property": "relaxed structure and formation energy", "method": {"name": "r²SCAN", "program": "dft", "known_error": "On compounds of Pa to Cm in our tests, with or without rVV10, it missed over 50 measured formation enthalpies by 0.07 to 0.08 eV per atom and 147 volumes by 2.2% on average."}, "notes": ["DFT took every step of the relaxation. No distortion of lower symmetry was looked for, except any that an order of spins or orbitals brings, so the crystal may be unstable against one.", "The values with spin–orbit coupling rest on a further run, with no atom moved and the spins started along c. All the others leave it out. With Pa to Cm we haven't tested the coupling's effect on the formation energy against measurement, and it can differ much between functionals and between programs.", "The hull is built from a list of measured and predicted phases of these elements, in the same method. Most of those were relaxed by a learned potential and then loosely by DFT, which in a few left the potential's cell as it was.", "In our tests the cohesive energies of 22 transition metals missed by 0.4 eV per atom on average, and a compound carries its elements' errors in proportion.", "In our tests the cohesive energies of Th to Cm missed by up to 1 eV per atom.", "The density takes Cm's mass number as 247.", "A label such as V1 counts that element's sites, in the structure's order.", "Our list of phases has no other structure of this formula, so none was compared.", "Nearly all the compounds of Cm from which the hull is built are copies of like elements' compounds, so a missing competing phase is likelier than usual.", "Curium has no stable isotope, so this crystal is radioactive.", "The gap in r²SCAN is typically 20 to 30% too narrow, by our tests.", "With spin–orbit coupling a gap in r²SCAN is usually too narrow, so it needn't be nearer the real one than the gap without.", "r²SCAN can choose the wrong magnetic order, or give one to a crystal that really has none."], "caution": "Some of these results are doubtful; see the notes after them.", "values": {"formation_energy_eV_per_atom": -3.197, "energy_above_hull_meV_per_atom": 12, "cohesive_energy_eV_per_atom": 6.55, "band_gap_eV": 2.37, "gap_is_direct": false, "least_direct_gap_eV": 2.42, "density_g_per_cm3": 6.69, "volume_Å3_per_atom": 13.49, "magnetic_order": "ferromagnetic", "kind_of_order_is_decided_in_this_method": false, "net_moment_μB_per_formula_unit": 7.0, "formation_energy_with_spin_orbit_eV_per_atom": -3.19, "band_gap_with_spin_orbit_eV": 1.6, "dimensions_of_bonding": 3, "is_polar": false, "nearest_neighbours_Å": {"V–O": 1.71, "Lu–O": 2.29, "Cm–O": 2.34}, "neighbours": {"Lu": "8 O (4 at 2.29 and 4 at 2.41 Å) [distorted LuO₈ triangular dodecahedron]", "Cm": "8 O (4 at 2.34 and 4 at 2.49 Å)", "V1": "4 O at 1.71 Å [VO₄ tetrahedron, angles 98 to 115°]", "V2": "4 O at 1.71 Å [VO₄ tetrahedron, angles 104 to 112°]", "O1": "1 V at 1.71 Å, 1 Cm at 2.34 Å and 1 Lu at 2.41 Å", "O2": "1 V at 1.71 Å, 1 Lu at 2.29 Å and 1 Cm at 2.49 Å"}, "shortest_distances_of_other_pairs_Å": {"Lu–V": 3.15, "Cm–V": 3.15, "Lu–Cm": 3.91, "V–V": 3.91}, "lowest_mixture_of_other_formulas": [{"formula": "CmVO4", "space_group": "I4_1/amd", "share_of_atoms": 0.5, "formation_energy_eV_per_atom": -3.172, "structure_is_by_analogy": true}, {"formula": "LuVO4", "space_group": "I4_1/amd", "share_of_atoms": 0.5, "formation_energy_eV_per_atom": -3.248, "structure_is_from": "the Materials Project"}], "energy_above_that_mixture_meV_per_atom": 12}, "structure": {"cell": {"a": 7.163, "c": 6.307}, "sites": [["Lu", "2a", 0, 0, 0], ["Cm", "2c", 0, 0.5, 0.25], ["V", "2b", 0, 0, 0.5], ["V", "2d", 0, 0.5, 0.75], ["O", "8i", 0.1798, 0, 0.6773], ["O", "8i", 0.312, 0, 0.0822]], "relaxed_in": "r²SCAN", "before_relaxation": {"source": "a guess, made by putting other elements into another crystal's structure, with its cell estimated from like compounds, by learned potentials and a fit to DFT's volumes", "space_group": "I-4m2", "cell": {"a": 7.144, "c": 6.282}, "sites": [["Lu", "2a", 0, 0, 0], ["Cm", "2c", 0, 0.5, 0.25], ["V", "2b", 0, 0, 0.5], ["V", "2d", 0, 0.5, 0.75], ["O", "8i", 0.1819, 0, 0.6793], ["O", "8i", 0.3112, 0, 0.0787]]}}, "notes_on_the_results": {"notes": ["Another state ties with parallel spins, which are shown by convention.", "The lowest orders that were compared lie within 1 meV per magnetic atom of each other, so in this method the crystal would order only below about 10 K, if at all, unless other pairs of spins couple more strongly.", "Through its 8 O, Lu shares edges with 4 Cm and 2 V, and corners with 4 V. Through its 8 O, Cm shares edges with 4 Lu and 2 V, and corners with 4 V. Through its 4 O, V1 shares edges with 2 Lu, and corners with 4 Cm. Through its 4 O, V2 shares edges with 2 Cm, and corners with 4 Lu.", "The formation energy is relative to hcp Lu (ferromagnetic in r²SCAN, unlike the real metal; the moments lower that metal by about 25 meV per Lu atom), antiferromagnetic distorted double hcp Cm, bcc V and O₂ molecules.", "The relaxed crystal is itself among the listed phases, one built by analogy with a form of GdYV₂O₈.", "The magnetic order is undecided, since the lowest states are too close to rank with confidence.", "The gap depends on the order: in r²SCAN and on the same k-points, another state, with opposed spins and no net moment, has a gap that is 0.11 eV wider.", "The band gap is indirect, from the zone-boundary point k = (1, 0, 0) to Γ. Both edges of the gap belong to the majority spin. The least direct gap within one spin lies at Γ. Here k is in the reciprocal axes of the conventional cell."]}, "run_times": {"relaxation_and_ground_state": ["r²SCAN single point, 7 runs (spin-polarised): from 29 s (12 atoms, 32 k-points, light settings) to 93 s (12 atoms, 256 k-points) on 4 vCPUs (Intel Xeon), summing to 5.8 min.", "r²SCAN single point, 2 runs (spin-polarised): 66 s (24 atoms, 128 k-points) and 2.2 min (48 atoms, 4×4×4 k-mesh) on 16 vCPUs (Intel Xeon).", "r²SCAN relaxation (12 atoms, 4×4×4 k-mesh, spin-polarised, 5 steps): 2.1 min on 4 vCPUs (Intel Xeon).", "r²SCAN single point with band energies (12 atoms, 256 k-points, bands at 60 k-points, spin-polarised): 43 s on 16 vCPUs (Intel Xeon).", "r²SCAN single point with band energies, 2 runs (12 atoms, spin-polarised): 29 s (32 k-points, bands at 10 k-points) and 2.1 min (256 k-points, bands at 20 k-points) on 4 vCPUs (Intel Xeon).", "r²SCAN+SOC single point with band energies (12 atoms, 32 k-points, bands at 10 k-points): 2.4 min on 4 vCPUs (Intel Xeon).", "r²SCAN+SOC single point with band energies (12 atoms, 32 k-points, with a search for the band edges over many further k-points): 2.1 min on 16 vCPUs (Intel Xeon).", "Together these used 2.5 vCPU-hours."]}}